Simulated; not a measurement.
{"formula": "BaAlCr2O8", "space_group": "P1", "property": "lattice thermal conductivity", "of": {"temperature_K": 300}, "method": {"name": "harmonic phonons by finite displacements in r²SCAN+U", "program": "Our DFT code for the forces and phonopy 4.13 for the interpolation, with our own scripts for the force constants and sums", "known_error": "In our tests of r²SCAN, 11 of 136 crystals with a measured structure had an imaginary mode, and in 7 crystals whose lowest mode was at 20i to 73i cm⁻¹, VASP's lay within 9 cm⁻¹ of it."}, "notes": ["Wavevectors q are in the reciprocal axes of the conventional cell.", "The remaining notes are on the crystal's structure and ground state.", "r²SCAN+U can choose the wrong magnetic order, or give one to a crystal that really has none.", "With a U, an order of the d orbitals can distort a crystal far more than it really does."], "caution": "Some of these results are doubtful; see the notes after them.", "structure": {"cell": {"a": 5.177, "b": 5.182, "c": 7.228, "alpha": 90.24, "beta": 90.13, "gamma": 119.89}, "sites": [["Ba", "1a", 0, 0, 0], ["Al", "1a", 0.9991, 0.0029, 0.4806], ["Cr", "1a", 0.3327, 0.6722, 0.7155], ["Cr", "1a", 0.6694, 0.3367, 0.2637], ["O", "1a", 0.0913, 0.3316, 0.6455], ["O", "1a", 0.231, 0.9149, 0.6522], ["O", "1a", 0.3198, 0.2373, 0.3323], ["O", "1a", 0.3363, 0.6712, 0.9398], ["O", "1a", 0.6742, 0.7745, 0.6462], ["O", "1a", 0.6761, 0.3528, 0.0341], ["O", "1a", 0.756, 0.0744, 0.3266], ["O", "1a", 0.9305, 0.6801, 0.3366]], "relaxed_in": "r²SCAN+U (U = 1 eV on Cr)", "starting_structure": "a calculated one from the Alexandria database"}, "values": {"conductivity_W_per_m_K": null}, "ground_state": {"method": "r²SCAN+U", "program": "our DFT code", "energy_above_hull_meV_per_atom": 81, "magnetic_order": "antiferromagnetic", "kind_of_order_is_decided_in_this_method": false}, "notes_on_the_results": {"notes": ["No conductivity was calculated, since the Boltzmann equation needs every phonon to be real.", "With so small a gap the electrons are smeared by 0.15 eV, as a metal's are, which can put some of them across it.", "There are imaginary modes at 2 of the 8 wavevectors that were calculated. The lowest calculated mode is 36i cm⁻¹ at q = (1/2, 1/2, 0). It has 70% of its kinetic energy on Ba and 21% on O. Ba moves furthest. So the crystal would distort at 0 K, unless zero-point motion prevents it. Heat can make such a structure stable, which harmonic phonons can't show.", "Its d or f orbitals are ordered, and how its modes split depends on which of their states the search found.", "The remaining notes are on the crystal's structure and ground state.", "The crystal's relaxation began in space group P-3m1 with 12 atoms in the primitive cell, and didn't keep that symmetry.", "Against the structure on which the magnetic orders were first compared, the lowest one's relaxation strains the crystal by up to 2.9% and shifts atoms by up to 0.49 Å.", "In our tests on oxides of tetravalent or pentavalent Cr, so narrow a gap in r²SCAN with a U was typically a quarter of HSE06's. So it may be several times too narrow, though the only one that we could set against measurement was too wide."]}, "run_times": {"this_property": ["Our DFT code, r²SCAN+U single point, 383 runs (spin-polarised): from 85 s (24 atoms, 240 k-points) to 25 min (48 atoms, 240 k-points) on 16 vCPUs, summing to 46 h.", "Our DFT code, r²SCAN+U single point, 87 runs (48 atoms, 240 k-points, spin-polarised): 3.3 to 15 min each on 32 vCPUs, summing to 13 h.", "phonopy, phonon spectrum and thermal properties from given force constants (12 atoms): 2 s on 4 vCPUs (AMD EPYC).", "phonopy, phonon density of states from given force constants (12 atoms): 2 s on 4 vCPUs (AMD EPYC).", "Together these used 1152 vCPU-hours."]}}